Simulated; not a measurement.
{"formula": "Ti2Ni3Zn", "space_group": "P-3m1", "property": "plasma frequency and Fermi velocity", "method": {"name": "r²SCAN", "program": "The DFT code and BoltzTraP2 26.3.1", "known_error": "In our tests on 28 metals, its plasma frequencies missed the measured ones by 13% in the median and were mostly too high, most of all in the magnets Fe and FeSn, at 1.7 and 2.6 times the measured."}, "notes": ["BoltzTraP2 interpolated the bands from 4508 irreducible k-points. The sums over the Fermi surface are at 300 K, without spin–orbit coupling, averaged over magnetic domains. The plasma frequency is Drude's, unscreened. All electrons are taken to have one mean free path λ, which isn't calculated. Correlations that make electrons heavier are left out.", "These are the figures of the magnetic order that is given, and can change much with that order."], "caution": "The crystal's structure or ground state is in some doubt; see the notes after the results.", "structure": {"cell": {"a": 4.149, "c": 10.213}, "sites": [["Ti", "1a", 0, 0, 0], ["Ti", "1b", 0, 0, 0.5], ["Ti", "2d", "1/3", "2/3", 0.1803], ["Ni", "2c", 0, 0, 0.2471], ["Ni", "2d", "1/3", "2/3", 0.4224], ["Ni", "2d", "1/3", "2/3", 0.928], ["Zn", "2d", "1/3", "2/3", 0.6669]], "relaxed_in": "r²SCAN", "starting_structure": "a calculated one from the Alexandria database"}, "values": {"plasma_frequency_eV": 2.68, "rms_fermi_velocity_1e5_m_per_s": 2.17, "resistivity_times_mean_free_path_1e-16_ohm_m2": 15.9, "lowest_plasma_frequency_eV": 2.6, "highest_plasma_frequency_eV": 2.85, "resistivity_times_mean_free_path_along_best_axis_1e-16_ohm_m2": 14.4, "resistivity_times_mean_free_path_along_worst_axis_1e-16_ohm_m2": 16.9}, "ground_state": {"method": "r²SCAN", "program": "dft", "energy_above_hull_meV_per_atom": 28, "magnetic_order": "antiferromagnetic", "kind_of_order_is_decided_in_this_method": false}, "notes_on_the_results": {"notes": ["The plasma frequency is 2.60 eV in the ab plane and 2.85 along c, with a root mean square of 2.68. On their own k-mesh, these sums have 0.75 states per eV and atom at the Fermi level.", "The resistivity times λ is 16.9 × 10⁻¹⁶ Ω m² in the ab plane and 14.4 along c, with a harmonic mean of 15.9.", "The remaining notes are on the crystal's structure and ground state.", "The magnetic order is undecided, since the lowest states are too close to rank with confidence. Only some starts reach its moments, and DFT often gives such a metal moments that the real one lacks, so this one's may not be real."]}, "run_times": {"this_property": ["r²SCAN single point with band energies, 37 runs (24 atoms, 288 k-points, spin-polarised): from 1.9 min (bands at 86 k-points) to 3.2 min (bands at 243 k-points) on 16 vCPUs (AMD EPYC), summing to 1.7 h.", "BoltzTraP2, band interpolation and Boltzmann transport, 4 runs (24 atoms, 34 bands): from 4 s (86 irreducible k-points) to 21 s (1,700 irreducible k-points) on 4 vCPUs (AMD EPYC), summing to 37 s.", "BoltzTraP2, band interpolation and Boltzmann transport (24 atoms, 34 bands, 4,508 irreducible k-points): 81 s on 32 vCPUs (AMD EPYC).", "Together these used 28 vCPU-hours."]}}